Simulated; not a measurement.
{"series": "added F, on bare Pd(111)", "what_changes": "the coverage", "about": "These values are gathered from the members' own records, and the series may have further members that aren't given here. A pair of members is compared in the methods that have both. The methods disagree on it if two put it in opposite orders, each by more than any stated margin, and it's otherwise too close to tell if one is within that margin. Signs are counted likewise. A percentage is null where the mean size is within the margin. Agreement between methods doesn't show that they're right.", "quantities": [{"quantity": "the mean energy of 1/2 F₂(g) → F(surface), in eV", "methods_and_checks": ["r²SCAN+rVV10, on the lowest structures that a search on learned potentials and DFT's relaxations found. A mean or a change counts from the starting surface. RPBE and rev-vdW-DF2 are single points on the r²SCAN+rVV10 structures and lattice, and of those only rev-vdW-DF2 has dispersion. The cell keeps the untreated lattice, so a modified layer can be strained. Energies have no zero-point, thermal or spin–orbit terms, and none is a barrier. Against measurements, r²SCAN+rVV10 overbound atoms on metals by a mean 12% of their bonds (28% for halogens), where RPBE erred by 5%, and its shifts of levels were off by 38%. Both missed our marks."], "members": [{"member": "1.3 per nm², or 1/12 for each (1×1) cell of the unreconstructed face", "note": "The added atoms lie on the surface, and break none of its back bonds. Its own record lists a doubt.", "r²SCAN+rVV10": -2.51, "RPBE": -1.76, "rev-vdW-DF2": -2.16}, {"member": "3.8 per nm², or 1/4 for each (1×1) cell of the unreconstructed face", "note": "The added atoms lie on the surface, and break none of its back bonds. Its own record lists a doubt.", "r²SCAN+rVV10": -2.52, "RPBE": -1.78, "rev-vdW-DF2": -2.14}, {"member": "5.1 per nm², or 1/3 for each (1×1) cell of the unreconstructed face", "note": "The added atoms lie on the surface, and break none of its back bonds. Its own record lists a doubt.", "r²SCAN+rVV10": -2.45, "RPBE": -1.74, "rev-vdW-DF2": -2.12}, {"member": "7.6 per nm², or 1/2 for each (1×1) cell of the unreconstructed face", "note": "Back bonds broken in the cell: 5. Added atoms that lie beneath a neighbour: 0. Atoms other than H, N, O, S and halogens that lie over 1.2 Å from the starting places that they best match: 1 Pd (up to 2.0 Å; 1 lifted by over 1.5 Å, and at most 1.9). Its own record lists a doubt.", "r²SCAN+rVV10": -2.38, "RPBE": -1.75, "rev-vdW-DF2": -2.06}, {"member": "11.4 per nm², or 3/4 for each (1×1) cell of the unreconstructed face", "note": "Back bonds broken in the cell: 12. Added atoms that lie beneath a neighbour: 0. Atoms other than H, N, O, S and halogens that lie over 1.2 Å from the starting places that they best match: 2 Pd (up to 2.1 Å; 2 lifted by over 1.5 Å, and at most 1.9). Its own record lists a doubt.", "r²SCAN+rVV10": -2.28, "RPBE": -1.67, "rev-vdW-DF2": -1.97}, {"member": "15.3 per nm², or 1 for each (1×1) cell of the unreconstructed face", "note": "Back bonds broken in the cell: 22. Added atoms that lie beneath a neighbour: 2. Atoms other than H, N, O, S and halogens that lie over 1.2 Å from the starting places that they best match: 3 Pd (up to 3.7 Å; 3 lifted by over 1.5 Å, and at most 2.6). Its own record lists a doubt.", "r²SCAN+rVV10": -2.23, "RPBE": -1.68, "rev-vdW-DF2": -1.95}, {"member": "22.9 per nm², or 3/2 for each (1×1) cell of the unreconstructed face", "note": "Back bonds broken in the cell: 41. Added atoms that lie beneath a neighbour: 7. Atoms other than H, N, O, S and halogens that lie over 1.2 Å from the starting places that they best match: 6 Pd (up to 3.9 Å; 4 lifted by over 1.5 Å, and at most 2.8). New bonds among the surface's own atoms: 1 Pd–Pd. Its own record lists a doubt.", "r²SCAN+rVV10": -2.15, "RPBE": -1.57, "rev-vdW-DF2": -1.86}, {"member": "30.5 per nm², or 2 for each (1×1) cell of the unreconstructed face", "note": "Back bonds broken in the cell: 53. Added atoms that lie beneath a neighbour: 11. Atoms other than H, N, O, S and halogens that lie over 1.2 Å from the starting places that they best match: 10 Pd (up to 4.3 Å; 7 lifted by over 1.5 Å, and at most 3.7). With so many moved, another matching of the atoms could give far fewer broken and new bonds. New bonds among the surface's own atoms: 1 Pd–Pd. Its own record lists a doubt.", "r²SCAN+rVV10": -2.13, "RPBE": -1.54, "rev-vdW-DF2": -1.83}], "agreement": {"margin": 0.03, "all methods": {"on_each_member's_sign": {"agree": 8, "disagree": 0}, "on_each_pair's_order": {"agree": 20, "disagree": 0, "too_close_to_tell": 8}}, "RPBE against r²SCAN+rVV10": {"on_each_member's_sign": {"agree": 8, "disagree": 0}, "on_each_pair's_order": {"agree": 21, "disagree": 0, "too_close_to_tell": 7}, "mean_difference": 0.645, "mean_absolute_difference_as_percent_of_the_mean_size": 27.7, "mean_absolute_difference_in_changes_between_members_as_percent_of_their_mean_size": 48.8}, "rev-vdW-DF2 against r²SCAN+rVV10": {"on_each_member's_sign": {"agree": 8, "disagree": 0}, "on_each_pair's_order": {"agree": 24, "disagree": 0, "too_close_to_tell": 4}, "mean_difference": 0.32, "mean_absolute_difference_as_percent_of_the_mean_size": 13.7, "mean_absolute_difference_in_changes_between_members_as_percent_of_their_mean_size": 20.8}}}, {"quantity": "the change of the work function, in eV", "methods_and_checks": [{"for": ["1.3 per nm², or 1/12 for each (1×1) cell of the unreconstructed face", "3.8 per nm², or 1/4 for each (1×1) cell of the unreconstructed face", "5.1 per nm², or 1/3 for each (1×1) cell of the unreconstructed face"], "about": "r²SCAN+rVV10, on the lowest structures that a search on learned potentials and DFT's relaxations found. A mean or a change counts from the starting surface. RPBE and rev-vdW-DF2 are single points on the r²SCAN+rVV10 structures and lattice, and of those only rev-vdW-DF2 has dispersion. The cell keeps the untreated lattice, so a modified layer can be strained. Energies have no zero-point, thermal or spin–orbit terms, and none is a barrier. Against measurements, r²SCAN+rVV10 overbound atoms on metals by a mean 12% of their bonds (28% for halogens), where RPBE erred by 5%, and its shifts of levels were off by 38%. Both missed our marks."}, {"for": ["7.6 per nm², or 1/2 for each (1×1) cell of the unreconstructed face", "11.4 per nm², or 3/4 for each (1×1) cell of the unreconstructed face", "15.3 per nm², or 1 for each (1×1) cell of the unreconstructed face", "22.9 per nm², or 3/2 for each (1×1) cell of the unreconstructed face", "30.5 per nm², or 2 for each (1×1) cell of the unreconstructed face"], "about": "r²SCAN+rVV10, on the lowest structures that a search on learned potentials and DFT's relaxations found. A mean or a change counts from the starting surface. RPBE and rev-vdW-DF2 are single points on the r²SCAN+rVV10 structures and lattice, and of those only rev-vdW-DF2 has dispersion. The cell keeps the untreated lattice, so a modified layer can be strained. Energies have no zero-point, thermal or spin–orbit terms, and none is a barrier. Against measurements, r²SCAN+rVV10 overbound atoms on metals by a mean 12% of their bonds (28% for halogens), where RPBE erred by 5%, and its shifts of levels were off by 38%. Both missed our marks. A rebuilt layer's shift of levels depends on the structure that its search ended in, which all the methods share. In 76 such layers a second search moved it by a mean 22% (0.24 eV) in r²SCAN+rVV10, and by up to 2 eV, with a change of sign. It moved 78 plain overlayers' shifts by a mean 4%, and seven of those by 0.05 to 0.5 eV."}], "members": [{"member": "1.3 per nm², or 1/12 for each (1×1) cell of the unreconstructed face", "note": "Its own record lists a doubt.", "r²SCAN+rVV10": 0.32, "RPBE": 0.3, "rev-vdW-DF2": 0.29}, {"member": "3.8 per nm², or 1/4 for each (1×1) cell of the unreconstructed face", "note": "Its own record lists a doubt.", "r²SCAN+rVV10": 0.93, "RPBE": 0.88, "rev-vdW-DF2": 0.84}, {"member": "5.1 per nm², or 1/3 for each (1×1) cell of the unreconstructed face", "note": "Its own record lists a doubt.", "r²SCAN+rVV10": 1.32, "RPBE": 1.21, "rev-vdW-DF2": 1.16}, {"member": "7.6 per nm², or 1/2 for each (1×1) cell of the unreconstructed face", "note": "Its own record lists a doubt.", "r²SCAN+rVV10": 1.38, "RPBE": 1.27, "rev-vdW-DF2": 1.21}, {"member": "11.4 per nm², or 3/4 for each (1×1) cell of the unreconstructed face", "note": "Its own record lists a doubt.", "r²SCAN+rVV10": 1.45, "RPBE": 1.36, "rev-vdW-DF2": 1.28}, {"member": "15.3 per nm², or 1 for each (1×1) cell of the unreconstructed face", "note": "Its own record lists a doubt.", "r²SCAN+rVV10": 1.45, "RPBE": 1.26, "rev-vdW-DF2": 1.17}, {"member": "22.9 per nm², or 3/2 for each (1×1) cell of the unreconstructed face", "note": "Its own record lists a doubt.", "r²SCAN+rVV10": 1.06, "RPBE": 0.9, "rev-vdW-DF2": 0.83}, {"member": "30.5 per nm², or 2 for each (1×1) cell of the unreconstructed face", "note": "Its own record lists a doubt.", "r²SCAN+rVV10": 1.55, "RPBE": 1.29, "rev-vdW-DF2": 1.2}], "agreement": {"margin": 0.03, "all methods": {"on_each_member's_sign": {"agree": 8, "disagree": 0}, "on_each_pair's_order": {"agree": 21, "disagree": 2, "too_close_to_tell": 5}}, "RPBE against r²SCAN+rVV10": {"on_each_member's_sign": {"agree": 8, "disagree": 0}, "on_each_pair's_order": {"agree": 22, "disagree": 1, "too_close_to_tell": 5}, "mean_difference": -0.124, "mean_absolute_difference_as_percent_of_the_mean_size": 10.5, "mean_absolute_difference_in_changes_between_members_as_percent_of_their_mean_size": 20.8}, "rev-vdW-DF2 against r²SCAN+rVV10": {"on_each_member's_sign": {"agree": 8, "disagree": 0}, "on_each_pair's_order": {"agree": 21, "disagree": 2, "too_close_to_tell": 5}, "mean_difference": -0.185, "mean_absolute_difference_as_percent_of_the_mean_size": 15.6, "mean_absolute_difference_in_changes_between_members_as_percent_of_their_mean_size": 27.3}}}, {"quantity": "the energy to take off Pd(g), in eV", "methods_and_checks": ["r²SCAN+rVV10. Each value is one local removal from the lowest structure that a search found, with ligands from within 5 Å. What stays behind was only relaxed, so a value is an upper bound, and can jump by several eV between members with the atom that was within reach and how well its hole heals. All the methods share those structures, so their agreement doesn't make such a jump a trend in etching. None has been checked against a measurement. RPBE and rev-vdW-DF2 are single points on the r²SCAN+rVV10 structures and lattice, and of those only rev-vdW-DF2 has dispersion. The cell keeps the untreated lattice, so a modified layer can be strained. Energies have no zero-point, thermal or spin–orbit terms, and none is a barrier."], "members": [{"member": "1.3 per nm², or 1/12 for each (1×1) cell of the unreconstructed face", "note": "Bonds cut: 9 Pd–Pd and 1 Pd–F. Its own record lists a doubt.", "r²SCAN+rVV10": 5.27, "RPBE": 3.49, "rev-vdW-DF2": 4.68}, {"member": "3.8 per nm², or 1/4 for each (1×1) cell of the unreconstructed face", "note": "Bonds cut: 9 Pd–Pd and 1 Pd–F. Its own record lists a doubt.", "r²SCAN+rVV10": 5.17, "RPBE": 3.33, "rev-vdW-DF2": 4.52}, {"member": "5.1 per nm², or 1/3 for each (1×1) cell of the unreconstructed face", "note": "Bonds cut: 9 Pd–Pd and 1 Pd–F. Its own record lists a doubt.", "r²SCAN+rVV10": 5.07, "RPBE": 3.21, "rev-vdW-DF2": 4.43}, {"member": "7.6 per nm², or 1/2 for each (1×1) cell of the unreconstructed face", "note": "Bonds cut: 8 Pd–Pd and 1 Pd–F. Its own record lists a doubt.", "r²SCAN+rVV10": 4.92, "RPBE": 3.16, "rev-vdW-DF2": 4.36}, {"member": "11.4 per nm², or 3/4 for each (1×1) cell of the unreconstructed face", "note": "Bonds cut: 7 Pd–Pd and 1 Pd–F. Its own record lists a doubt.", "r²SCAN+rVV10": 4.8, "RPBE": 2.91, "rev-vdW-DF2": 4.16}, {"member": "15.3 per nm², or 1 for each (1×1) cell of the unreconstructed face", "note": "Bonds cut: 7 Pd–Pd and 2 Pd–F. Its own record lists a doubt.", "r²SCAN+rVV10": 4.69, "RPBE": 3.01, "rev-vdW-DF2": 4.16}, {"member": "22.9 per nm², or 3/2 for each (1×1) cell of the unreconstructed face", "note": "Bonds cut: 2 Pd–F and 4 Pd–Pd. Its own record lists a doubt.", "r²SCAN+rVV10": 4.51, "RPBE": 2.7, "rev-vdW-DF2": 4.02}, {"member": "30.5 per nm², or 2 for each (1×1) cell of the unreconstructed face", "note": "Bonds cut: 2 Pd–Pd and 3 Pd–F. Its own record lists a doubt.", "r²SCAN+rVV10": 4.34, "RPBE": 2.66, "rev-vdW-DF2": 3.7}], "agreement": {"margin": 0.03, "all methods": {"on_each_member's_sign": {"agree": 8, "disagree": 0}, "on_each_pair's_order": {"agree": 27, "disagree": 1}}, "RPBE against r²SCAN+rVV10": {"on_each_member's_sign": {"agree": 8, "disagree": 0}, "on_each_pair's_order": {"agree": 27, "disagree": 1}, "mean_difference": -1.79, "mean_absolute_difference_as_percent_of_the_mean_size": 36.9, "mean_absolute_difference_in_changes_between_members_as_percent_of_their_mean_size": 23.8}, "rev-vdW-DF2 against r²SCAN+rVV10": {"on_each_member's_sign": {"agree": 8, "disagree": 0}, "on_each_pair's_order": {"agree": 27, "disagree": 0, "too_close_to_tell": 1}, "mean_difference": -0.593, "mean_absolute_difference_as_percent_of_the_mean_size": 12.2, "mean_absolute_difference_in_changes_between_members_as_percent_of_their_mean_size": 17.7}}}, {"quantity": "the energy to take off PdF₂(g), in eV", "methods_and_checks": ["r²SCAN+rVV10. Each value is one local removal from the lowest structure that a search found, with ligands from within 5 Å. What stays behind was only relaxed, so a value is an upper bound, and can jump by several eV between members with the atom that was within reach and how well its hole heals. All the methods share those structures, so their agreement doesn't make such a jump a trend in etching. None has been checked against a measurement. RPBE and rev-vdW-DF2 are single points on the r²SCAN+rVV10 structures and lattice, and of those only rev-vdW-DF2 has dispersion. The cell keeps the untreated lattice, so a modified layer can be strained. Energies have no zero-point, thermal or spin–orbit terms, and none is a barrier."], "members": [{"member": "3.8 per nm², or 1/4 for each (1×1) cell of the unreconstructed face", "note": "Bonds cut: 6 Pd–F and 9 Pd–Pd. It had none of its 2 ligands, and took 2 from other atoms. Its own record lists a doubt.", "r²SCAN+rVV10": 4.86, "RPBE": 2.51, "rev-vdW-DF2": 4.05}, {"member": "5.1 per nm², or 1/3 for each (1×1) cell of the unreconstructed face", "note": "Bonds cut: 9 Pd–Pd and 5 Pd–F. It had 1 of its 2 ligands, and took 1 from other atoms. Its own record lists a doubt.", "r²SCAN+rVV10": 4.67, "RPBE": 2.29, "rev-vdW-DF2": 3.93}, {"member": "7.6 per nm², or 1/2 for each (1×1) cell of the unreconstructed face", "note": "Bonds cut: 8 Pd–Pd and 4 Pd–F. It had 1 of its 2 ligands, and took 1 from other atoms. Its own record lists a doubt.", "r²SCAN+rVV10": 3.98, "RPBE": 2.05, "rev-vdW-DF2": 3.38}, {"member": "11.4 per nm², or 3/4 for each (1×1) cell of the unreconstructed face", "note": "Bonds cut: 2 Pd–Pd and 4 Pd–F. It had 2 of its 2 ligands already. Its own record lists a doubt.", "r²SCAN+rVV10": 3.68, "RPBE": 1.54, "rev-vdW-DF2": 2.91}, {"member": "15.3 per nm², or 1 for each (1×1) cell of the unreconstructed face", "note": "Bonds cut: 7 Pd–Pd and 3 Pd–F. It had 2 of its 2 ligands already. Its own record lists a doubt.", "r²SCAN+rVV10": 3.65, "RPBE": 1.62, "rev-vdW-DF2": 3.11}, {"member": "22.9 per nm², or 3/2 for each (1×1) cell of the unreconstructed face", "note": "Bonds cut: 1 Pd–Pd and 4 Pd–F. It had 2 of its 2 ligands already. Its own record lists a doubt.", "r²SCAN+rVV10": 3.45, "RPBE": 0.9, "rev-vdW-DF2": 2.5}, {"member": "30.5 per nm², or 2 for each (1×1) cell of the unreconstructed face", "note": "Bonds cut: 2 Pd–Pd and 4 Pd–F. It had 2 of its 2 ligands already. Its own record lists a doubt.", "r²SCAN+rVV10": 3.74, "RPBE": 1.89, "rev-vdW-DF2": 3.23}], "agreement": {"margin": 0.03, "all methods": {"on_each_member's_sign": {"agree": 7, "disagree": 0}, "on_each_pair's_order": {"agree": 20, "disagree": 0, "too_close_to_tell": 1}}, "RPBE against r²SCAN+rVV10": {"on_each_member's_sign": {"agree": 7, "disagree": 0}, "on_each_pair's_order": {"agree": 20, "disagree": 0, "too_close_to_tell": 1}, "mean_difference": -2.18, "mean_absolute_difference_as_percent_of_the_mean_size": 54.3, "mean_absolute_difference_in_changes_between_members_as_percent_of_their_mean_size": 50.5}, "rev-vdW-DF2 against r²SCAN+rVV10": {"on_each_member's_sign": {"agree": 7, "disagree": 0}, "on_each_pair's_order": {"agree": 20, "disagree": 0, "too_close_to_tell": 1}, "mean_difference": -0.703, "mean_absolute_difference_as_percent_of_the_mean_size": 17.6, "mean_absolute_difference_in_changes_between_members_as_percent_of_their_mean_size": 30.9}}}]}